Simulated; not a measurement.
{"formula": "YbPuO4", "space_group": "R-3m", "property": "magnetic ordering temperature, exchange couplings and magnons", "method": {"name": "r²SCAN linear response, with a classical Monte Carlo", "program": "The DFT code and UppASD 6.0.2", "known_error": "Our tests had too few crystals with such spins to give its error."}, "notes": ["Because of the f moments of Pu and Yb, none of the figures below is given as a value.", "The spins are turned slightly, with all the electrons free to relax, and the energy is mapped on E = −Σ J e·e over pairs of unit vectors, so a positive J favours parallel spins.", "The response is on a k-mesh of 392 points, with 72 empty bands and a smearing of 0.05 eV.", "The response leaves out the U with which the crystal was relaxed.", "The Curie–Weiss temperature is much rougher than an ordering temperature, and can have the wrong sign where couplings compete.", "An element's sites are numbered as they come in the structure.", "The remaining notes are on the crystal's structure and ground state.", "r²SCAN binds trivalent Yb too weakly, by about 0.6 eV for each Yb atom beyond its usual error, and divalent YbCl₂ by 0.4, in our tests against measurement. It also puts Yb's filled 4f levels too high, which narrows the gap of a compound of divalent Yb or closes it.", "Beside the open 4f shell of trivalent Ce, Eu or Yb, the gap in r²SCAN+U usually opens at the 4f levels, and was 4 to 8 times too narrow in our tests on five oxides.", "With spin–orbit coupling a gap in r²SCAN+U is usually too narrow, so it needn't be nearer the real one than the gap without.", "r²SCAN+U can choose the wrong magnetic order, or give one to a crystal that really has none."], "caution": "Some of these results are doubtful; see the notes after them.", "structure": {"cell": {"a": 3.82, "c": 17.567}, "sites": [["Yb", "3a", 0, 0, 0], ["Pu", "3b", 0, 0, 0.5], ["O", "6c", 0, 0, 0.1299], ["O", "6c", 0, 0, 0.3795]], "relaxed_in": "r²SCAN+U (U = 1 eV on Pu)", "starting_structure": "a calculated one from the Alexandria database"}, "values": {"curie_temperature_K": null}, "ground_state": {"method": "r²SCAN+U", "program": "dft", "energy_above_hull_meV_per_atom": 0, "magnetic_order": "ferrimagnetic"}, "notes_on_the_results": {"notes": ["In this calculation it is an insulator, with a gap of 0.45 eV. That is judged on a k-mesh, between whose points so narrow a gap may close. Its spins are Yb 1.02 and Pu 3.02 μB, with what they induce around them. The moment on O2 (0.14 μB) counts as induced, and not as a spin. Spin–orbit coupling is left out, and the functional describes the f moments of Pu and Yb badly, so what follows may be far from the truth.", "The chief couplings in meV, each with the first atom's number of such neighbours and how their spins lie: Yb–Pu −0.91 (6 at 3.67 Å, opposed), −0.09 (6 at 5.29 Å, opposed), −0.05 (12 at 6.53 Å, opposed); Yb–Yb −0.35 (6 at 3.82 Å, parallel); Pu–Pu +5.53 (6 at 3.82 Å, parallel), +0.39 (6 at 6.26 Å, parallel).", "All of one atom's couplings add up to: Yb +4.73, Pu +43.9 meV. In such a sum each counts as positive where it favours this order. The model fades them out between 7 and 14 Å, and each sum is of the faded ones, though the chief couplings are given whole. In the model, parallel spins lie 6.7 meV per spin above this order, with the structure held.", "In the model this order is stable against every small turn, so no spiral, canting or other order lies lower.", "In a classical Monte Carlo (UppASD) it orders at 106 K, against 148 K in mean field. The Curie–Weiss temperature is +113 K for these classical spins. In a ferrimagnet the Curie–Weiss temperature describes only the susceptibility far above the transition, and says little about the transition itself.", "Magnons, by UppASD's linear spin-wave theory without anisotropy: their band is 40 meV wide, and the stiffness D of ħω = Dq² is 143 meV Å², the geometric mean of three principal values that run from 100 to 170. That is an exchange stiffness A of 1.5 pJ/m.", "In our tests this response put near neighbours' couplings up to about 4 meV too far in favour of the order that it started from. With couplings as weak as these, that can decide whether the order is stable, and raise its temperature and its magnons' energies and speeds.", "With the same couplings, quantum spins that all had one S would have mean-field and Curie–Weiss temperatures (S + 1)/S times as large as these classical ones. But the model's moments differ in size, and if the real spins do too, no such factor holds.", "The remaining notes are on the crystal's structure and ground state.", "The ground state's moments on plutonium are the spins alone, without the orbital moments that spin–orbit coupling brings. The real moments on plutonium, and their order, may be quite different, or they may vanish."]}, "run_times": {"this_property": ["r²SCAN single point (6 atoms, 196 k-points, spin-polarised, light settings): 29 s on 4 vCPUs (Intel Xeon).", "r²SCAN single point with exchange couplings (6 atoms, 392 k-points, spin-polarised): 2.6 min on 16 vCPUs (Intel Xeon).", "UppASD, classical Heisenberg Monte Carlo temperature scan with the model's ground state and spin waves (2 spins and 320 couplings per cell, supercells of some thousands of spins): 23 s on 16 vCPUs (AMD EPYC).", "Together these used 49 vCPU-minutes."]}}